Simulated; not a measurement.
{"material": "amorphous SiO₂/largely crystalline HfO₂ with an oxide layer of 50% Al and 50% P", "family": "dipole layers between amorphous silica and largely crystalline hafnia", "design": {"dopant": "P", "codopant": "Al", "share": 50}, "added_cations_1e14_per_cm2": {"Al": 3.63, "P": 3.63}, "method": "Learned potentials made this structure. NEP89 quenched the two films, and PET-MAD relaxed them, and then, with every mass set to 25 u, melted the middle of the stack at 5000 K, held it at 3200 K for 4.5 ps, cooled it to 1400 K in 9 ps and then to 100 K, and relaxed it. r²SCAN at 500 eV (PAW, Γ point, dipole correction) then relaxed it for up to 12 steps, towards 0.12 eV/Å. Atoms tagged 0 stayed where the potentials put them, and those tagged 2 moved as one body. The undoped stacks' and crystalline oxides' values were calculated beforehand in the DFT code, with the same PAW files. A threshold shift is the vacuum step of a blank, which is the same stack with a layer of HfO₂, less this stack's. In trials with P alone, no chain of bonds joined the silica to the hafnia in 3 of 16 cells. The shift of such a cell is that of two separate faces with the oxide between them, and not of a bonded gate stack.", "check_against_measurements": "This method missed its check: for six elements, differences between mean shifts were 0.32 V off, where 0.25 was allowed and predicting no change gives 0.44. That supports a large change's direction, and not its size. The other quantities are unchecked. Measured with Al alone, in other stacks: +40 mV for each 10¹⁴/cm² (Suarez-Segovia et al., IEEE Electron Device Letters), and +0.12 V for 0.56 nm of its oxide (Zheng et al., IEEE Transactions on Electron Devices, 2022). No measured shift was compared for P.", "limits": "There is no silicon channel, gate metal or fixed charge, and the layer was put at the interface by hand. The potentials have no explicit long-range electrostatics. PET-MAD's energies favour large dipoles more than r²SCAN's do, so it probably exaggerates differences between layers. The slab's free faces can set its gap. The melt's height is fixed by an assumed volume for each oxide, which the added thickness mostly repeats.", "note": "This is one small glass. Its step scatters from glass to glass by 0.6 to 1.2 V, depending on the layer, so only the mean of many is a prediction. A state's shares are as the DFT code divides it among the atoms, and another division would give other shares.", "zero_of_the_shifts": "The blank only adds HfO₂ to HfO₂, which should shift nothing, yet its vacuum step lies 0.26 ± 0.05 V from that of the stack with no layer, for an unknown cause. So the zero of these shifts is unsure by about that much, and those from the blank were mostly more negative than the measured ones. This layer's mean shift is negative from the blank and positive from the stack with no layer, so the calculation doesn't show which way it moves a threshold.", "threshold_shift_of_all_cells_V": {"mean": -0.025, "standard_error": 0.11, "cells": 124, "mean_from_the_stack_with_no_layer": 0.246}, "r2SCAN": {"vacuum_step_hafnia_less_silica_eV": -4.659, "slab_gap_eV": 0.86, "highest_filled_state_shares": {"O": 0.96, "Si": 0.04, "Hf": 0.0, "P": 0.0, "Al": 0.0}, "lowest_empty_state_shares": {"O": 0.39, "Si": 0.0, "Hf": 0.6, "P": 0.0, "Al": 0.0}, "threshold_shift_V": 3.134, "largest_force_left_eV_per_angstrom": 0.089, "dopants": {"Al": {"effective_coordination_number": 4.09, "oxygen_bond_angstrom": 1.787, "share_of_its_oxygens_on_Si": 0.33, "share_of_its_oxygens_on_Hf": 0.33}, "P": {"effective_coordination_number": 3.93, "oxygen_bond_angstrom": 1.534, "share_of_its_oxygens_on_Si": 0.19, "share_of_its_oxygens_on_Hf": 0.56}}, "Si_O_Si_bridges": 44, "oxygens_on_one_Si": 9, "O_O_bonds": 0}, "structure_from_the_learned_potentials": {"cell_angstrom": [10.5, 10.5, 29.0], "elements": "O Si Si O O O Si O O O O Si O Si Si O Si Si O O O Si Si O O O O O O O O O Si O O O Si Si O O O Si O O O O Si O Si O Si O O O O Si O O Si Si O O Si Si O O Si O Si O O O Hf O O Hf O O Hf O O O Hf Hf Hf O O Hf O O Hf O O Hf O O O Hf O O O O O O Hf Hf O O O O O O O O O O O Hf Hf O O O O O O Hf Hf O O Hf O O Hf Hf Hf O O O O Hf O Hf Hf Hf O O O P P Al O O Al Al P O O O P O O O O O Al O O O", "tags": "110111100111101011111011101101111001010000000011000001100111110010010000122122112221122122111222111111122111211212221221112122122211222221111221111111111111111111111111", "positions_angstrom": [[1.983, 3.293, 9.522], [2.302, 8.428, 9.085], [0.545, 3.571, 8.668], [0.439, 1.64, 9.171], [10.051, 4.254, 9.761], [5.999, 1.692, 11.163], [5.242, 1.486, 12.586], [4.433, 6.752, 5.081], [5.133, 9.379, 5.577], [8.243, 5.352, 11.498], [4.889, 5.524, 9.315], [9.564, 5.521, 10.575], [6.972, 6.914, 13.249], [8.955, 9.348, 6.718], [3.3, 9.456, 13.044], [5.259, 4.156, 5.137], [0.318, 5.164, 13.211], [7.853, 5.545, 13.051], [8.624, 10.345, 13.783], [3.61, 9.398, 9.249], [8.323, 2.185, 11.965], [8.358, 6.497, 7.972], [1.083, 10.017, 11.17], [4.558, 2.8, 13.206], [1.991, 0.79, 10.857], [4.256, 7.725, 7.519], [9.07, 6.611, 9.453], [1.553, 5.644, 14.077], [6.817, 6.023, 7.895], [4.249, 0.199, 12.627], [7.015, 4.325, 13.639], [4.056, 8.05, 12.762], [4.036, 0.355, 8.593], [9.848, 2.943, 7.694], [9.446, 10.3, 7.932], [1.716, 9.586, 12.654], [4.066, 5.213, 5.515], [2.252, 1.69, 9.483], [5.896, 3.523, 7.548], [5.955, 1.586, 5.622], [10.474, 4.151, 5.405], [6.244, 3.152, 6.002], [1.408, 8.662, 7.755], [2.59, 8.597, 5.514], [10.284, 9.016, 5.792], [8.441, 7.936, 7.292], [7.351, 2.363, 10.561], [8.207, 1.433, 9.54], [6.064, 0.06, 6.236], [7.864, 3.404, 5.815], [1.165, 8.214, 6.222], [2.559, 4.74, 5.068], [1.379, 4.453, 7.571], [10.024, 10.347, 10.723], [2.57, 0.857, 7.988], [1.242, 4.994, 6.019], [0.971, 6.608, 6.051], [2.626, 6.825, 9.177], [8.089, 1.354, 13.347], [9.64, 0.672, 9.307], [3.987, 1.57, 9.665], [6.941, 3.792, 9.796], [9.262, 3.897, 6.48], [3.867, 6.323, 8.308], [1.357, 8.658, 10.35], [5.434, 0.229, 7.736], [4.122, 8.143, 5.921], [0.301, 5.689, 11.681], [6.134, 4.733, 8.609], [9.126, 5.378, 7.121], [7.634, 10.082, 6.079], [3.843, 5.244, 7.114], [3.317, 3.363, 17.853], [5.41, 8.024, 22.116], [5.409, 0.248, 21.922], [0.329, 8.119, 17.974], [8.91, 8.024, 22.114], [7.162, 5.538, 23.877], [8.729, 5.516, 19.854], [7.456, 9.273, 16.738], [8.912, 0.247, 21.923], [0.159, 3.097, 23.927], [8.91, 4.245, 23.504], [8.815, 2.087, 19.259], [0.715, 0.686, 16.771], [3.659, 5.539, 23.877], [8.908, 2.774, 22.114], [2.041, 5.658, 19.795], [3.659, 8.347, 23.929], [7.16, 3.096, 23.932], [7.19, 8.105, 18.355], [2.147, 1.652, 17.889], [5.488, 4.116, 17.914], [8.911, 9.494, 23.506], [0.161, 8.346, 23.928], [0.161, 0.289, 23.879], [7.224, 4.217, 20.017], [1.94, 0.655, 19.796], [3.618, 1.732, 20.261], [5.457, 6.874, 18.317], [7.121, 1.384, 20.193], [7.161, 6.813, 20.232], [0.14, 1.551, 20.23], [0.159, 5.539, 23.877], [1.911, 4.244, 23.503], [5.554, 5.312, 19.727], [9.13, 8.258, 18.856], [3.915, 9.101, 17.032], [7.16, 0.287, 23.879], [2.11, 7.26, 18.513], [3.77, 6.759, 20.327], [8.912, 5.498, 21.919], [5.869, 9.326, 19.166], [1.911, 0.247, 21.922], [5.411, 5.498, 21.921], [5.411, 2.773, 22.116], [3.682, 4.386, 19.593], [5.411, 4.245, 23.504], [7.16, 6.909, 22.403], [8.484, 7.018, 15.616], [3.508, 9.794, 19.862], [0.146, 6.348, 20.174], [1.911, 2.773, 22.114], [9.574, 3.921, 18.82], [3.66, 3.097, 23.93], [3.66, 1.658, 22.405], [5.293, 0.615, 19.798], [7.161, 8.346, 23.931], [1.909, 5.498, 21.921], [1.91, 9.494, 23.505], [0.405, 2.959, 16.074], [1.534, 4.364, 18.281], [0.159, 6.908, 22.403], [5.411, 9.495, 23.506], [0.159, 1.658, 22.404], [1.91, 8.025, 22.112], [3.66, 0.288, 23.88], [1.202, 9.861, 18.376], [3.164, 4.246, 16.159], [3.966, 8.178, 18.838], [10.347, 6.168, 17.124], [7.159, 1.659, 22.405], [3.66, 6.909, 22.403], [8.618, 9.036, 15.254], [4.587, 5.496, 14.168], [3.186, 9.505, 14.747], [9.353, 5.586, 13.767], [8.855, 5.934, 16.592], [10.488, 2.483, 14.616], [5.27, 7.089, 13.6], [9.645, 1.123, 17.733], [7.473, 2.467, 17.658], [0.029, 4.211, 17.318], [5.457, 3.876, 14.22], [3.865, 8.445, 15.658], [5.063, 1.765, 17.913], [8.952, 4.488, 16.232], [10.38, 9.203, 16.233], [6.075, 2.821, 17.266], [8.961, 2.264, 14.494], [7.954, 6.101, 17.844], [0.677, 1.115, 14.684], [6.513, 1.198, 13.633], [3.001, 7.181, 15.761], [3.006, 5.554, 15.003], [5.257, 8.073, 15.143], [5.808, 2.97, 15.783], [0.424, 3.45, 13.513]]}, "structure_after_r2SCAN": {"cell_angstrom": [10.5, 10.5, 29.0], "elements": "O Si Si O O O Si O O O O Si O Si Si O Si Si O O O Si Si O O O O O O O O O Si O O O Si Si O O O Si O O O O Si O Si O Si O O O O Si O O Si Si O O Si Si O O Si O Si O O O Hf O O Hf O O Hf O O O Hf Hf Hf O O Hf O O Hf O O Hf O O O Hf O O O O O O Hf Hf O O O O O O O O O O O Hf Hf O O O O O O Hf Hf O O Hf O O Hf Hf Hf O O O O Hf O Hf Hf Hf O O O P P Al O O Al Al P O O O P O O O O O Al O O O", "tags": "110111100111101011111011101101111001010000000011000001100111110010010000122122112221122122111222111111122111211212221221112122122211222221111221111111111111111111111111", "positions_angstrom": [[2.005, 3.323, 9.521], [2.302, 8.448, 9.088], [0.545, 3.571, 8.668], [0.432, 1.702, 9.17], [10.1, 4.328, 9.813], [6.026, 1.985, 11.178], [5.144, 2.069, 12.53], [4.433, 6.752, 5.081], [5.133, 9.379, 5.577], [8.255, 5.564, 11.485], [4.882, 5.508, 9.317], [9.579, 5.648, 10.525], [6.789, 7.448, 12.913], [8.955, 9.348, 6.718], [3.158, 10.056, 12.939], [5.259, 4.156, 5.137], [0.172, 5.945, 13.181], [7.742, 6.125, 12.903], [8.562, 11.149, 13.77], [3.608, 9.421, 9.24], [8.316, 2.701, 11.913], [8.358, 6.497, 7.972], [1.018, 10.112, 11.099], [4.501, 3.473, 12.985], [2.014, 0.811, 10.77], [4.256, 7.725, 7.519], [9.095, 6.702, 9.407], [1.358, 6.534, 14.052], [6.817, 6.023, 7.895], [4.086, 0.854, 12.662], [6.911, 4.981, 13.659], [3.973, 8.696, 12.644], [4.042, 0.37, 8.578], [9.848, 2.943, 7.694], [9.446, 10.3, 7.932], [1.549, 9.922, 12.669], [4.066, 5.213, 5.515], [2.32, 1.743, 9.432], [5.896, 3.523, 7.548], [5.955, 1.586, 5.622], [10.474, 4.151, 5.405], [6.244, 3.152, 6.002], [1.408, 8.662, 7.755], [2.59, 8.597, 5.514], [10.284, 9.016, 5.792], [8.441, 7.936, 7.292], [7.393, 2.559, 10.506], [8.205, 1.516, 9.584], [6.064, 0.06, 6.236], [7.864, 3.404, 5.815], [1.165, 8.214, 6.222], [2.559, 4.74, 5.068], [1.379, 4.453, 7.571], [9.973, 10.414, 10.674], [2.594, 0.903, 7.964], [1.242, 4.994, 6.019], [0.971, 6.608, 6.051], [2.649, 6.85, 9.21], [7.942, 2.108, 13.348], [9.623, 0.743, 9.253], [4.036, 1.579, 9.66], [7.047, 3.954, 9.751], [9.262, 3.897, 6.48], [3.867, 6.323, 8.308], [1.371, 8.719, 10.378], [5.434, 0.229, 7.736], [4.122, 8.143, 5.921], [0.265, 6.087, 11.596], [6.134, 4.733, 8.609], [9.126, 5.378, 7.121], [7.634, 10.082, 6.079], [3.843, 5.244, 7.114], [2.865, 4.466, 17.903], [4.926, 9.39, 22.089], [4.925, 1.613, 21.895], [-0.184, 9.212, 18.202], [8.426, 9.39, 22.087], [6.678, 6.904, 23.85], [8.298, 6.949, 19.757], [7.056, 10.353, 16.689], [8.428, 1.613, 21.896], [-0.325, 4.463, 23.9], [8.426, 5.611, 23.477], [8.294, 3.468, 19.326], [0.147, 1.769, 16.968], [3.175, 6.904, 23.85], [8.424, 4.139, 22.087], [1.631, 6.887, 19.748], [3.175, 9.712, 23.902], [6.675, 4.462, 23.906], [6.598, 9.245, 18.25], [1.666, 2.754, 17.947], [4.99, 5.24, 17.887], [8.427, 10.86, 23.479], [-0.324, 9.712, 23.902], [-0.323, 1.655, 23.853], [6.859, 5.505, 19.965], [1.444, 1.917, 19.827], [3.157, 3.006, 20.246], [4.941, 7.991, 18.346], [6.597, 2.719, 20.218], [6.61, 8.044, 20.231], [-0.306, 2.938, 20.266], [-0.325, 6.905, 23.85], [1.426, 5.61, 23.477], [5.129, 6.491, 19.73], [8.495, 9.145, 18.935], [3.915, 9.944, 16.878], [6.676, 1.653, 23.852], [1.693, 8.426, 18.381], [3.248, 8.075, 20.32], [8.428, 6.864, 21.893], [5.42, 10.528, 19.18], [1.427, 1.613, 21.895], [4.926, 6.864, 21.894], [4.926, 4.139, 22.09], [3.24, 5.637, 19.617], [4.926, 5.611, 23.477], [6.675, 8.275, 22.377], [8.12, 8.01, 15.414], [3.041, 11.072, 19.731], [-0.242, 7.766, 20.107], [1.426, 4.138, 22.088], [9.16, 5.256, 18.864], [3.176, 4.463, 23.903], [3.176, 3.024, 22.378], [4.823, 1.833, 19.761], [6.676, 9.712, 23.904], [1.425, 6.864, 21.894], [1.426, 10.86, 23.478], [-0.061, 3.959, 16.187], [1.118, 5.555, 18.255], [-0.325, 8.274, 22.376], [4.927, 10.86, 23.479], [-0.326, 3.024, 22.377], [1.426, 9.39, 22.086], [3.176, 1.654, 23.854], [0.569, 11.0, 18.654], [2.758, 5.089, 16.135], [3.49, 9.402, 18.761], [9.827, 7.355, 17.185], [6.675, 3.024, 22.379], [3.175, 8.275, 22.376], [8.3, 10.006, 15.284], [4.394, 6.184, 14.066], [3.083, 10.13, 14.641], [9.201, 6.418, 13.676], [8.396, 7.04, 16.531], [10.212, 3.386, 14.722], [5.164, 7.725, 13.436], [9.102, 2.317, 17.924], [7.02, 3.716, 17.699], [-0.402, 5.359, 17.313], [5.284, 4.597, 14.031], [3.826, 9.154, 15.551], [4.632, 2.884, 17.906], [8.583, 5.59, 16.232], [9.923, 10.269, 16.46], [5.619, 3.962, 17.235], [8.715, 3.1, 14.503], [7.371, 7.242, 17.676], [0.424, 2.042, 14.924], [6.378, 1.921, 13.691], [2.999, 7.894, 15.808], [2.833, 6.357, 14.917], [5.209, 8.746, 15.016], [5.413, 3.978, 15.755], [0.267, 4.266, 13.63]]}, "run_times": ["melt and quench of 2 cells with the learned potential PET-MAD, 64 runs (168 atoms): 2,604 to 7,128 s each on 4 vCPUs (AMD EPYC, Intel Xeon).", "r²SCAN relaxation, 127 runs (168 atoms): 114 to 1,436 s each on 16 vCPUs (AMD EPYC, Intel Xeon).", "HSE06 single point, 4 runs (168 atoms): 409 to 771 s each on 16 vCPUs (AMD EPYC, Intel Xeon)."]}